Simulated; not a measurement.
{"formula": "La3Ga5HfO14", "space_group": "P321", "property": "Seebeck coefficient against doping and temperature", "of": {"carriers": "holes"}, "method": {"name": "Boltzmann equation at a constant relaxation time, on r²SCAN's bands with spin–orbit coupling", "program": "The DFT code and BoltzTraP2 26.3.1", "known_error": "In our only tests with gaps over 1 eV in r²SCAN, on three oxides and TiCoSb, whose gaps reach 2.2 eV, it fell short of all 14 measured coefficients, typically by a third."}, "notes": ["BoltzTraP2 interpolated the bands from 81 k-points that symmetry leaves distinct, and misses further points near the edges by about 3 meV.", "Each mass is that of one parabolic band with as many holes and the same conductivity or Seebeck coefficient.", "The values without an axis are for grains of all orientations side by side.", "While one sign of carrier conducts, the coefficient depends on how the relaxation time changes with energy, and not on its length. The second set of values has scattering in proportion to the density of states, which in doped crystals missed measurements by more, nearly always falling short, and sometimes had the wrong sign.", "Doping only moves the Fermi level in the static crystal's bands, which is crude at 10²¹ per cm³. Phonon drag and polarons are left out, and whether the crystal can be so doped or so heated isn't calculated.", "The remaining notes are on the crystal's structure and ground state.", "The gap in r²SCAN is typically 20 to 30% too narrow, by our tests."], "caution": "Some of these results are doubtful; see the notes after them.", "structure": {"cell": {"a": 8.297, "c": 5.16}, "sites": [["La", "3e", 0.4264, 0, 0], ["Ga", "2d", "1/3", "2/3", 0.469], ["Ga", "3f", 0.7536, 0, 0.5], ["Hf", "1a", 0, 0, 0], ["O", "2d", "1/3", "2/3", 0.8185], ["O", "6g", 0.0829, 0.2281, 0.7568], ["O", "6g", 0.1469, 0.6879, 0.3034]], "relaxed_in": "r²SCAN", "starting_structure": "a calculated one from the Materials Project"}, "values": {"net_doping_per_cm3": [1e+18, 1e+19, 1e+20, 1e+21], "seebeck_coefficient_microvolt_per_K": {"300 K": [747, 549, 351, 155], "600 K": [799, 601, 402, 203], "900 K": [831, 633, 434, 235]}, "seebeck_coefficient_with_scattering_by_density_of_states_microvolt_per_K": {"300 K": [667, 469, 278, 114], "600 K": [759, 561, 363, 169], "900 K": [801, 603, 404, 207]}, "seebeck_coefficient_by_axis_microvolt_per_K": {"a": {"300 K": [750, 552, 356, 176], "600 K": [821, 622, 424, 227], "900 K": [849, 651, 452, 253]}, "c": {"300 K": [745, 547, 348, 142], "600 K": [784, 585, 386, 185], "900 K": [815, 617, 418, 218]}}, "conductivity_over_relaxation_time_1e18_per_ohm_m_s": {"300 K": [0.0065, 0.065, 0.65, 5.9], "600 K": [0.0042, 0.042, 0.42, 3.8], "900 K": [0.0029, 0.029, 0.29, 2.7]}, "conductivity_over_relaxation_time_by_axis_1e18_per_ohm_m_s": {"a": {"300 K": [0.0037, 0.037, 0.36, 3.3], "600 K": [0.0027, 0.027, 0.27, 2.6], "900 K": [0.002, 0.02, 0.2, 1.9]}, "c": {"300 K": [0.012, 0.12, 1.2, 11], "600 K": [0.0073, 0.072, 0.72, 6.4], "900 K": [0.0046, 0.046, 0.46, 4.2]}}, "fermi_level_below_the_valence_band_top_eV": {"300 K": [-0.15, -0.1, -0.03, 0.04], "600 K": [-0.38, -0.26, -0.14, -0.01], "900 K": [-0.62, -0.44, -0.26, -0.08]}, "conductivity_mass_in_electron_masses": {"300 K": [4.3, 4.3, 4.4, 4.8], "600 K": [6.7, 6.7, 6.7, 7.3], "900 K": [9.7, 9.7, 9.8, 10]}, "seebeck_mass_in_electron_masses": {"300 K": [7.1, 7.1, 7.1, 6.4], "600 K": [5.3, 5.3, 5.3, 4.9], "900 K": [4.5, 4.5, 4.5, 4.3]}, "highest_power_factor_over_relaxation_time_1e10_W_per_m_K2_s": {"300 K": 15, "600 K": 16, "900 K": 15}, "doping_at_that_power_factor_per_cm3": {"300 K": 7e+20, "600 K": 1e+21, "900 K": 1e+21}, "seebeck_coefficient_at_that_power_factor_microvolt_per_K": {"300 K": 184, "600 K": 203, "900 K": 235}, "gap_of_these_bands_eV": 4.5}, "ground_state": {"method": "r²SCAN", "program": "dft", "energy_above_hull_meV_per_atom": 2, "magnetic_order": "none"}, "notes_on_the_results": {"notes": ["The bands have a gap of 4.50 eV, against a gap of 4.52 eV without spin–orbit coupling. r²SCAN puts empty f bands too low and filled ones too high, so these results would be unreliable if the narrow f bands of La lay near a band edge, which this calculation doesn't tell.", "Within 0.3 eV of their top, the valence bands have maxima at A (one valley, in one spin–orbit branch), at A (one valley, 0.02 eV lower), at a point near k = (0.25, 0.02, 0) (one valley, in one spin–orbit branch, 0.03 eV lower), at M (one valley, in one spin–orbit branch, 0.03 eV lower) and further off at other points. Here k is in the reciprocal axes of the conventional cell. Valleys with a barrier of under 15 meV between them count as one. Where the coupling parts the spins, a valley that is named for a point may lie beside it.", "The highest power factor is sought among the dopings of 10¹⁷ to 10²¹ per cm³ that give the coefficient the carriers' own sign, and leave the Fermi level within 0.5 eV of the gap. At 600 and 900 K it is still rising at one of those limits."]}, "run_times": {"this_property": ["r²SCAN+SOC single point with band energies, 3 runs (23 atoms, 36 k-points): from 18 s (bands at 19 k-points) to 1.8 min (bands at 72 k-points) on 16 vCPUs, summing to 2.5 min.", "BoltzTraP2, band interpolation and Boltzmann transport (23 atoms, 54 bands, 81 irreducible k-points): 15 s on 4 vCPUs (Intel Xeon).", "BoltzTraP2, band interpolation and search for valleys (23 atoms, 54 bands, 81 irreducible k-points): 4 s on 4 vCPUs (Intel Xeon).", "Together these used 42 vCPU-minutes."]}}